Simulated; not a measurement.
{"subject": "Diffusion of one Mo adatom on Ru(0001) with Cu in a quarter of its top layer", "series": ["Adatoms on Ru(0001) with Cu in a quarter of its top layer, in which the adatom changes", "Mo adatoms on Ru(0001), with a solute in a quarter of its top layer, in which the solute changes"], "substrate": "The cell has Cu₄Ru₆₀ and one adatom, in 10.79 × 10.79 Å at 60°, and is 21.9 Å high. It was cut from the hcp crystal (a = 2.697 Å in r²SCAN+rVV10, and r²SCAN+rVV10's c/a of 1.577), with close-packed rows along x, and its lowest 32 atoms are held. The added element's arrangement is a chosen model, p(2×2), and wasn't compared with others, such as mixed, clustered or misfitted ones. The clean slab was relaxed in each semilocal method, also from one random shake, which found nothing lower by over 0.02 eV. No other reconstruction was tried, whatever the real face does.", "method": {"r²SCAN+rVV10": "Plane-wave PAW in the DFT code, with a cutoff of 450 eV (the middle of a smooth one), 3 × 3 k-points centred on Γ, Gaussian smearing of 0.15 eV extrapolated to zero, and a dipole correction. Spin is collinear, with a free moment. Each site and saddle is converged to 0.03 eV/Å on DFT's own forces, and each saddle's DFT curvature along its path is negative or nearly zero, unless a doubt says otherwise. Forces had an SCF tolerance of 1e-6 eV an atom, which is looser than the default. Each energy had the default, and the program's search for lower electronic states. In a magnetic slab that search keeps the order of the slab's moments.", "PBEsol": "Converged in the same way at its own lattice constant (-0.2%), with a cutoff of 420 eV. Its points began at r²SCAN+rVV10's, and it had no search of its own for other sites or paths.", "RPBE": "Converged in the same way at its own lattice constant (+1.4%), with a cutoff of 420 eV. Its points began at r²SCAN+rVV10's, and it had no search of its own for other sites or paths.", "search": "The learned potential PET-MAD-S v1.6.0 and then PET-OMAD-S v1.0.0, corrected to this case's 16 r²SCAN+rVV10 points, proposed the structures. From 9 unlike places it found 3 sites and traced 2 paths between sites, and 1 exchange with one surface atom, of which DFT followed the lowest if it came within about 0.6 eV of the hops. Every energy here is DFT's, but which sites a saddle joins, and the stability of each point in other directions, rest on that corrected potential. An exchange that DFT didn't follow can still end far below the adatom's lowest site.", "left_out": "The energies have no zero-point or thermal part, and no spin–orbit coupling. The cell is neutral, and the surface has no defects but those named."}, "known_errors": ["No measurement on a strained, capped, alloyed or partly covered metal was compared. Against 87 measured barriers on flat faces, mostly of metals, r²SCAN+rVV10's median error is 26% (0.08 eV), more often too high than too low, which misses our mark of 20%. Between cases that share an adatom or a substrate and differ by over 0.1 eV, it has the right order in 169 of 186 pairs, with a mean error of 47% of the mean difference. The measurements have errors too, and those of different laboratories sometimes differ severalfold. On the 67 that all three have, the median errors are 25% in r²SCAN+rVV10, 26% in PBEsol and 19% in RPBE.", "Against 26 measured adsorption energies of metal atoms, nearly all on metals, r²SCAN+rVV10's median error is 26% (0.53 eV; always guessing the measured median gives 15%), and it binds too strongly in 21. That misses our mark of 10%.", "A harder search from other starts, begun on another potential, was made for 24 random cases of this sort. It changed none of 31 barriers by over 0.03 eV, and 2 more had a value in only one of the searches. Rearranged structures are only met by chance, and it met one over 0.1 eV below the usual search's lowest in 1 of those cases. In one its lowest site was 1.6 eV (20%) higher.", "In 15 random cases on flat metals, two more layers with a finer k-mesh and more vacuum changed barriers by a mean of 0.01 eV (2% of their mean size) and at most 0.03 eV, and adsorption energies by a mean of 0.04 eV (1% or less of their mean size) and at most 0.14 eV. In 1 case the larger cell gave no barrier. In one more the two cells' lowest sites were unlike structures, 2.8 eV apart.", "In 11 random cases on flat metals, a wider cell changed barriers by a mean of 0.01 eV (3% of their mean size) and at most 0.07 eV, and adsorption energies by a mean of 0.04 eV (1% of their mean size) and at most 0.11 eV. In one more the two cells' lowest sites were unlike structures, 1.1 eV apart."], "meanings": "An adsorption energy is from the clean slab and the free atom, and is negative where the atom binds. A barrier for hopping is the highest saddle on the lowest route that was found from the adatom's lowest site to a copy of it, less that site's energy. A structure counts as rearranged, and not as a site, if an atom of the slab has left its place, or if the adatom lies over 2 Å below where it would touch the slab from above (by covalent radii).", "doubts": ["Some of these results are doubtful; see the notes after them."], "energies_eV": {"barrier for hopping, in the easiest direction": {"r²SCAN+rVV10": 1.331, "PBEsol": 1.302, "RPBE": 1.315}, "adsorption energy": {"r²SCAN+rVV10": -5.186, "PBEsol": -6.262, "RPBE": -4.946}}, "agreement_between_methods": ["The barrier for hopping spans 0.029 eV among these 3 methods, or 2% of their mean size.", "The adsorption energy spans 1.316 eV among these 3 methods, or 24% of their mean size.", "They agree on the sign of each energy that more than one of them gives."], "rates_per_second": {"about": "At 25, 100, 250 and 400 °C, for crossing one copy of that saddle from the site that its barrier counts from, by transition-state theory with no tunnelling or recrossing. Every method takes r²SCAN+rVV10's prefactors, which treat the adatom alone, on a held slab, as a quantum harmonic oscillator. The prefactors haven't been checked against measurements, and an error of 0.1 eV in a barrier changes a rate 49-fold at 25 °C and 5.6-fold at 400 °C.", "hopping, in the easiest direction": {"prefactor": "3.2e12, 3.2e12, 3.2e12, 3.2e12 (from vibrations of 3.8, 3.8 and 7.5 THz at the site, and 4.6 and 7.4 THz across the saddle)", "r²SCAN+rVV10": "1.0e-10, 3.4e-6, 4.8e-1, 3.5e2", "PBEsol": "3.2e-10, 8.3e-6, 9.2e-1, 5.7e2", "RPBE": "1.9e-10, 5.6e-6, 6.9e-1, 4.6e2", "fastest_over_slowest": "3.1, 2.5, 1.9, 1.6"}}, "routes_in_r²SCAN+rVV10": {"barrier for hopping, in the easiest direction": "Routes of this height span the whole plane. On the corrected potential one of them has 2 moves, of 2.7 and 2.7 Å, and advances by (-2.7, 4.7) Å."}, "sites_and_saddles_in_r²SCAN+rVV10": {"lowest site": {"place": "an hcp hollow (above an atom of the second layer)", "nearest_neighbours_A": "3 Ru at 2.33", "height_over_the_clean_slab's_outermost_atom_A": 1.54, "most_displaced_atom_of_the_slab": "Ru, by 0.15 Å", "adatom's_Bader_charge_e": 0.5, "adatom's_Hirshfeld_moment_muB": 0.01, "cell's_moment_muB": 0.34, "change_in_the_work_function_eV": -0.56, "atoms_around_the_adatom_A": "Mo 0.00 0.00 0.00; Ru 1.48 -0.85 -1.58; Ru 0.00 1.71 -1.58; Ru -1.48 -0.85 -1.58; Cu 0.00 -3.12 -1.51; Cu -2.71 1.56 -1.51; Cu 2.71 1.56 -1.51; Ru 0.00 0.00 -3.71"}, "saddle of the hop": {"energy_over_the_lowest_site_eV": 1.331, "place": "0.2 Å from a bridge", "nearest_neighbours_A": "1 Ru at 2.15, 1 Cu at 2.38, 1 Ru at 2.57", "height_over_the_clean_slab's_outermost_atom_A": 1.52, "most_displaced_atom_of_the_slab": "Ru, by 0.29 Å", "adatom's_Bader_charge_e": 0.51, "adatom's_Hirshfeld_moment_muB": -0.12, "cell's_moment_muB": 1.49, "change_in_the_work_function_eV": -0.61, "adatom's_rough_share_of_the_motion_along_the_path": 0.89, "atoms_around_the_adatom_A": "Mo 0.00 0.00 0.00; Ru -0.65 -1.32 -1.57; Cu 0.98 1.46 -1.60; Ru -1.68 1.27 -1.48; Ru 2.14 -0.98 -1.52; Ru 0.85 -0.30 -3.68; Ru -3.24 -1.13 -1.62; Ru 0.82 -3.45 -1.61; Ru -0.51 3.65 -1.62; Ru 3.59 1.29 -1.63; Ru -1.85 -0.29 -3.71"}, "other site 1": {"energy_over_the_lowest_site_eV": 0.447, "place": "an fcc hollow (above no atom of the second layer)", "nearest_neighbours_A": "3 Ru at 2.32", "height_over_the_clean_slab's_outermost_atom_A": 1.57, "most_displaced_atom_of_the_slab": "Ru, by 0.22 Å", "adatom's_Bader_charge_e": 0.52, "adatom's_Hirshfeld_moment_muB": 0.0, "change_in_the_work_function_eV": -0.51, "atoms_around_the_adatom_A": "Mo 0.00 0.00 0.00; Ru 1.49 0.86 -1.55; Ru -1.49 0.86 -1.55; Ru 0.00 -1.72 -1.55; Cu 0.00 3.12 -1.54; Cu 2.70 -1.56 -1.54; Cu -2.70 -1.56 -1.54; Ru 0.00 1.56 -3.74; Ru 1.35 -0.78 -3.74; Ru -1.35 -0.78 -3.74"}, "other site 2": {"energy_over_the_lowest_site_eV": 0.757, "place": "0.4 Å from a bridge", "nearest_neighbours_A": "2 Ru at 2.23", "height_over_the_clean_slab's_outermost_atom_A": 1.59, "most_displaced_atom_of_the_slab": "Ru, by 0.20 Å", "adatom's_Bader_charge_e": 0.49, "adatom's_Hirshfeld_moment_muB": -0.01, "cell's_moment_muB": 0.59, "change_in_the_work_function_eV": -0.63, "atoms_around_the_adatom_A": "Mo 0.00 0.00 0.00; Ru -1.14 -1.06 -1.60; Ru 0.35 1.52 -1.60; Cu 1.77 -1.02 -1.57; Ru -2.32 1.34 -1.65; Ru 0.40 -3.34 -1.69; Ru 3.09 1.33 -1.69; Ru 0.36 -0.21 -3.76; Cu -1.01 3.72 -1.57; Cu -3.73 -0.98 -1.57"}}, "clean_surface": {"work_function_eV": {"r²SCAN+rVV10": 5.0, "PBEsol": 5.04, "RPBE": 4.71}, "top_layer's_d_band_centre_from_the_Fermi_level_eV": {"r²SCAN+rVV10": {"Cu": -2.68, "Ru": -1.52}}, "largest_Hirshfeld_moment_of_an_atom_muB": {"r²SCAN+rVV10": 0.28, "PBEsol": 0.0, "RPBE": 0.0}}, "free_atom": {"moment_muB": {"r²SCAN+rVV10": 6.0, "PBEsol": 6.0, "RPBE": 6.0}}, "notes_on_the_results": {"doubts": ["For the lowest site and other site 1, the program warned in r²SCAN+rVV10 that it couldn't confirm the electronic state as the lowest.", "The clean slab is magnetic in r²SCAN+rVV10 (up to 0.28 μB on an atom), but not in PBEsol and RPBE. That magnetism may be an error of the functional, which its values then carry."]}, "run_times": ["r²SCAN+rVV10 relaxation of a bulk metal in the DFT code (2 atoms): 12 s on 8 vCPUs (AMD EPYC).", "r²SCAN+rVV10 relaxation of a clean slab (64 atoms): 1,483 s on 16 vCPUs (AMD EPYC).", "search for sites and paths on the learned potential PET-MAD-S v1.6.0 (65 atoms): 147 s on 8 vCPUs (AMD EPYC).", "r²SCAN+rVV10 single points that steer the search in the DFT code, 4 runs (65 atoms): 219 to 1,754 s each on 16 vCPUs (AMD EPYC, AMD EPYC 9755, Intel Xeon).", "search for sites and paths on the learned potential PET-OMAD-S v1.0.0, corrected to the DFT points so far, 3 runs (65 atoms): 47 to 198 s each on 8 vCPUs (AMD EPYC, Intel Xeon).", "r²SCAN+rVV10 points that settle a minimum, and its search for lower states, in the DFT code, 3 runs (65 atoms): 2,404 to 4,288 s each on 16 vCPUs (AMD EPYC, Intel Xeon, Intel Xeon 6975P-C).", "r²SCAN+rVV10 points that settle a saddle, and its search for lower states, in the DFT code (65 atoms): 2,131 s on 16 vCPUs (AMD EPYC).", "r²SCAN+rVV10 single point of a clean slab, with the search for lower states, in the DFT code (64 atoms): 2,920 s on 16 vCPUs (AMD EPYC).", "r²SCAN+rVV10 states of a free atom in the DFT code (1 atoms): 25 s on 8 vCPUs (AMD EPYC).", "r²SCAN+rVV10 single points for the adatom's vibrations in the DFT code, 2 runs (65 atoms): 570 to 2,256 s each on 16 vCPUs (AMD EPYC, AMD EPYC 9755).", "PBEsol relaxation of a bulk metal in the DFT code (2 atoms): 8 s on 8 vCPUs (AMD EPYC).", "PBEsol relaxation of a clean slab, 2 runs (64 atoms): 28 to 269 s each on 16 vCPUs (AMD EPYC).", "PBEsol single point of a clean slab, with the search for lower states, in the DFT code (64 atoms): 269 s on 16 vCPUs (AMD EPYC).", "PBEsol states of a free atom in the DFT code (1 atoms): 10 s on 8 vCPUs (AMD EPYC).", "PBEsol points that settle a minimum, and its search for lower states, in the DFT code (65 atoms): 622 s on 16 vCPUs (Intel Xeon).", "PBEsol points that settle a saddle, and its search for lower states, in the DFT code (65 atoms): 456 s on 16 vCPUs (Intel Xeon).", "RPBE relaxation of a bulk metal in the DFT code (2 atoms): 8 s on 8 vCPUs (AMD EPYC).", "RPBE relaxation of a clean slab, 2 runs (64 atoms): 25 to 265 s each on 16 vCPUs (AMD EPYC).", "RPBE single point of a clean slab, with the search for lower states, in the DFT code (64 atoms): 279 s on 16 vCPUs (AMD EPYC).", "RPBE states of a free atom in the DFT code (1 atoms): 9 s on 8 vCPUs (AMD EPYC).", "RPBE points that settle a minimum, and its search for lower states, in the DFT code (65 atoms): 1,028 s on 16 vCPUs (Intel Xeon).", "RPBE points that settle a saddle, and its search for lower states, in the DFT code (65 atoms): 339 s on 16 vCPUs (AMD EPYC)."]}